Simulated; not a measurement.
{"formula": "Y4P3Se", "space_group": "I4/mmm", "property": "optical response and colour of a metal", "method": {"name": "r²SCAN", "program": "dft", "known_error": "In our tests on 21 metals, its reflectance near 633 nm missed the measured one by 4 percentage points in the median, but by 19 to 28 in copper, TiN and AuAl₂, and in an earlier test by 38 in VN."}, "notes": ["The spectrum is that of independent particles, without local fields or spin–orbit coupling. The free electrons' damping isn't calculated, but taken as 0.1 eV. The transitions between bands are smeared by 0.1 eV, and their lifetimes, which would smooth peaks and dips, are left out.", "A reflectance is a flat surface's at normal incidence, and the colour is that of its mirror reflection in daylight. They and ε are means over polarisations. The film is free-standing and has that mean ε, and the sunlight is AM1.5G. The sphere is far smaller than the wavelength, and a value for a range is a mean over photon energy.", "The lowest plasmon is taken as the first energy at which ε₁ rises through zero with an ε₂ under 2, or under 5 if that zero is sharp. The strongest peak of energy loss can lie far higher."], "structure": {"cell": {"a": 5.696, "c": 11.387}, "sites": [["Y", "4c", 0, 0.5, 0], ["Y", "4e", 0, 0, 0.2427], ["P", "2a", 0, 0, 0], ["P", "4d", 0, 0.5, 0.25], ["Se", "2b", 0, 0, 0.5]], "relaxed_in": "r²SCAN", "starting_structure": "a calculated one from the Alexandria database"}, "values": {"unscreened_plasma_energy_of_free_electrons_eV": 3.9, "least_unscreened_plasma_energy_over_polarisations_eV": 3.74, "polarisation_of_plasmon_and_onset": "none, as they are those of the mean ε", "lowest_plasmon_eV": 1.24, "interband_onset_eV": null, "width_of_clear_window_above_plasmon_eV": 0.35, "reflectance_percent": {"450 nm": 32, "550 nm": 30, "633 nm": 28, "650 nm": 28}, "permittivity_at_633_nm": {"ε1": 7.9, "ε2": 4.9}, "interband_ε2": {"0.5 eV": 4.1, "0.75 eV": 1.0, "1 eV": 0.36, "1.25 eV": 0.23, "1.5 eV": 0.46, "2 eV": 4.8, "3 eV": 7.9, "5 eV": 8.3}, "colour_CIELAB": {"L*": 61, "a*": -1, "b*": -4, "C*": 4}, "sunlight_absorbed_by_an_opaque_piece_percent": 62, "daylight_through_a_10_nm_film_percent": 53, "width_of_hyperbolic_range_eV": 0.0, "absorption_of_a_small_sphere_in_water_um2_per_um3": {"400 to 700 nm": 9.8, "700 to 1350 nm": 15}, "mean_interband_ε2_from_800_to_2500_nm": 0.83}, "ground_state": {"method": "r²SCAN", "program": "dft", "energy_above_hull_meV_per_atom": 9, "magnetic_order": "none"}, "notes_on_the_results": {"notes": ["The free electrons' plasma energy is 3.90 eV (4.0 across c and 3.7 along c). With the transitions between bands, the lowest plasmon lies at 1.24 eV, where the mean ε₁ rises through zero and ε₂, with the free electrons' part, is 1.0.", "Up to 8 eV, the mean ε₂ of the transitions between bands has a local peak of 8.8 at 4.5 eV. It is already over 1 at 0.3 eV, the lowest energy that is looked at, so no onset is given. But it falls under 1 higher up. Counting only energies below 5 eV, it stays there longest from 0.76 eV, and that stretch ends at 1.59 eV. It stays under 1 from the plasmon up to 1.59 eV, which is a clear window of 0.35 eV.", "Between 0.5 and 5 eV, a small sphere of it in water absorbs with its most prominent peak at 1.10 eV, where its cross-section for each volume is 82 μm² per μm³ and ε is −3.4 + 1.4i. The sphere's plasmon needs ε₁ near −3.5 and a small ε₂.", "From 6.76 eV to 6.84 eV, ε₁ is negative for one polarisation and positive for another. But to count as hyperbolic it has to be larger in size than ε₂ in both, and no such range is 0.05 eV wide. Within that stretch it comes nearest at 6.80 eV, where ε is 0.03 + 6.9i across c and −1.3 + 6.8i along c."]}, "run_times": {"this_property": ["r²SCAN single point with independent-particle optics (8 atoms, 392 k-points, 196-point k-mesh for the optics, 114 bands, k·p interpolation between the k-points): 54 s on 4 vCPUs (AMD EPYC)."]}}